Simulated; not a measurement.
{"material": "Rh(111) on SiC(110) (zinc blende structure)", "family": "metal films on ceramics with which they would react", "design": {"metal": "Rh(111)", "substrate": "SiC(110)"}, "interface": "Rh(111) on SiC(110) (zinc blende structure)", "metal_structure": "fcc", "model": "A clean film on a clean face, at 0 K. It is strained to a common cell with at least six of its atoms to a layer, and never to a smaller one or a multiple of that, even where the two lattices match, so it usually meets the face at many different sites. The work of adhesion is the work to part them, or twice the metal's surface energy if that is less. The contact angle follows from it by the Young–Dupré equation.", "method": "r²SCAN+rVV10 with PAW at 450 eV, in the DFT code. The learned potential PET-MAD searched for the face's reconstruction and the film's placing, and DFT relaxed the lowest that it found, with the ceramic's lower half held and the film's outer layers rigid. There is no dipole correction. Each material's crystal and surface energy, and an insulator's band edges, were calculated once beforehand, and aren't among this design's timed runs.", "check_against_measurements": {"summary": "This method failed its check. On 45 pairs that would react, changes in the work of adhesion were 1.3 J/m² from those of liquid drops, mostly read at second hand, where 0.45 was allowed and predicting none gives 0.94. Under half of the large changes had the right sign. The drops' works were divided by 0.78, for temperature. A real drop lies on the products of its reaction, while this film lies on the unreacted crystal. The angle was not scored, and the height and any barrier are unchecked.", "properties": {}}, "known_limit": "The work to part is the strained film's, while the metal's surface energy is the unstrained one. The contact angle, the cap on the work of adhesion and any interface energy therefore mix the two, and may be biased where the strain changes the film's area by over 5%, as it does in this cell. The size of that bias wasn't calculated.", "warnings": ["A barrier below about 1 eV may be no barrier at all, since r²SCAN's Fermi level stops near its own conduction edge, which lies up to 0.8 eV below HSE06's."], "work_of_adhesion_J_per_m2": 3.91, "work_to_part_J_per_m2": 3.91, "work_to_part_before_sides_relax_J_per_m2": 4.92, "work_to_part_by_PET_MAD_J_per_m2": 3.44, "given_back_as_sides_relax_J_per_m2": {"film": 0.26, "ceramic": 0.75}, "contact_angle_degrees": 62, "metal_surface_energy_J_per_m2": 2.67, "ceramic_surface_energy_mean_of_both_faces_J_per_m2": 3.4, "first_layer_above_highest_ceramic_atom_angstrom": 1.95, "first_layer_to_nearest_ceramic_atom": {"Rh–C": {"least_angstrom": 2.05, "mean_angstrom": 2.56, "film_atoms": 14, "film_atoms_near_the_least": 6, "near_means_within_angstrom": 0.35}, "Rh–Si": {"least_angstrom": 2.35, "mean_angstrom": 2.55, "film_atoms": 14, "film_atoms_near_the_least": 12, "near_means_within_angstrom": 0.35}}, "in_the_top_angstrom_of_a_cell_of_the_bare_face": "1 C and 1 Si", "area_angstrom2": 80.3, "film_principal_strains": [-0.0154, -0.0621], "angle_as_laid_between_film_shortest_in_plane_bond_and_face_shortest_repeat_degrees": 0.0, "k_mesh": [6, 2, 1], "electron_barrier_with_HSE06_edges_eV": 0.89, "ceramic_HSE06_gap_on_its_mesh_eV": 2.22, "barrier_range_over_the_middle_atoms_eV": 0.32, "barrier_definition": "The bulk's HSE06 conduction edge, lined up on the electrostatic potential at the slab's middle atoms, less the slab's r²SCAN+rVV10 Fermi level. The range is the span of those atoms' line-ups. That span is between single sites of a thin, relaxed slab, and isn't the mean's error. In 173 test designs the innermost atoms alone moved the mean by at most about 0.25 eV.", "bulk_HSE06_and_r2SCAN_edges_seconds_on_16_CPUs": 9, "structure_relaxed_by_PET_MAD": {"cell_angstrom": [[0.0, 4.352, 0.0], [-18.462, 0.0, 0.0], [0.0, 0.0, 27.489]], "elements": ["C", "C", "C", "C", "C", "C", "Si", "Si", "Si", "Si", "Si", "Si", "C", "C", "C", "C", "C", "C", "Si", "Si", "Si", "Si", "Si", "Si", "C", "C", "C", "C", "C", "C", "Si", "Si", "Si", "Si", "Si", "Si", "C", "C", "C", "C", "C", "C", "Si", "Si", "Si", "Si", "Si", "Si", "C", "C", "C", "C", "C", "C", "Si", "Si", "Si", "Si", "Si", "Si", "C", "C", "C", "C", "C", "C", "Si", "Si", "Si", "Si", "Si", "Si", "Rh", "Rh", "Rh", "Rh", "Rh", "Rh", "Rh", "Rh", "Rh", "Rh", "Rh", "Rh", "Rh", "Rh", "Rh", "Rh", "Rh", "Rh", "Rh", "Rh", "Rh", "Rh", "Rh", "Rh", "Rh", "Rh", "Rh", "Rh", "Rh", "Rh", "Rh", "Rh", "Rh", "Rh", "Rh", "Rh", "Rh", "Rh", "Rh", "Rh", "Rh", "Rh", "Rh", "Rh", "Rh", "Rh", "Rh", "Rh", "Rh", "Rh", "Rh", "Rh", "Rh", "Rh", "Rh", "Rh"], "positions_angstrom": [[-13.84, 3.303, 5.5], [-10.763, 3.303, 5.5], [-7.686, 3.303, 5.5], [-4.609, 3.303, 5.5], [-1.532, 3.303, 5.5], [-16.917, 3.303, 5.5], [-15.378, 4.153, 5.724], [-12.301, 4.153, 5.724], [-9.224, 4.153, 5.724], [-6.147, 4.153, 5.724], [-3.07, 4.153, 5.724], [-18.455, 4.153, 5.724], [-15.382, 1.123, 7.006], [-12.304, 1.123, 7.006], [-9.228, 1.123, 7.006], [-6.15, 1.123, 7.006], [-3.073, 1.123, 7.006], [-18.459, 1.123, 7.006], [-13.843, 2.186, 6.974], [-10.766, 2.186, 6.974], [-7.689, 2.186, 6.974], [-4.612, 2.186, 6.974], [-1.535, 2.186, 6.974], [-16.92, 2.186, 6.974], [-13.847, 3.264, 8.569], [-10.77, 3.264, 8.569], [-7.693, 3.264, 8.569], [-4.616, 3.264, 8.569], [-1.539, 3.264, 8.569], [-16.924, 3.264, 8.569], [-15.385, 0.0, 8.569], [-12.308, 0.0, 8.569], [-9.231, 0.0, 8.569], [-6.154, 0.0, 8.569], [-3.077, 0.0, 8.569], [0.0, 0.0, 8.569], [-15.381, 1.084, 10.128], [-12.311, 1.084, 10.129], [-9.23, 1.091, 10.098], [-6.153, 1.092, 10.079], [-3.077, 1.092, 10.078], [0.0, 1.092, 10.096], [-13.846, 2.18, 10.133], [-10.769, 2.176, 10.114], [-7.69, 2.172, 10.094], [-4.615, 2.169, 10.086], [-1.54, 2.172, 10.093], [-16.922, 2.176, 10.112], [-13.845, 3.265, 11.72], [-10.75, 3.284, 11.658], [-7.675, 3.276, 11.621], [-4.614, 3.273, 11.604], [-1.553, 3.276, 11.618], [-16.94, 3.283, 11.656], [-15.396, -0.01, 11.7], [-12.294, -0.009, 11.702], [-9.204, -0.01, 11.644], [-6.14, -0.017, 11.609], [-3.086, -0.017, 11.607], [-18.486, -0.011, 11.64], [-15.451, 1.121, 13.196], [-12.243, 1.122, 13.202], [-9.153, 1.108, 13.114], [-6.116, 1.104, 13.058], [-3.108, 1.104, 13.055], [-18.539, 1.108, 13.105], [-13.847, 2.14, 13.262], [-10.692, 2.181, 13.176], [-7.63, 2.168, 13.135], [-4.612, 2.172, 13.12], [-1.594, 2.168, 13.131], [-16.999, 2.177, 13.171], [-4.595, 6.992, 15.399], [-3.244, 4.808, 14.974], [-7.26, 6.991, 15.395], [-5.948, 4.807, 14.975], [-9.909, 6.983, 15.385], [-8.629, 4.803, 15.017], [-12.514, 6.976, 15.365], [-11.276, 4.773, 14.973], [-15.138, 6.979, 15.364], [-13.825, 4.787, 15.399], [-17.743, 6.986, 15.386], [-16.374, 4.778, 14.986], [-20.392, 6.992, 15.395], [-19.022, 4.805, 15.012], [-4.596, 4.234, 17.502], [-3.277, 6.391, 17.633], [-7.236, 4.229, 17.5], [-5.916, 6.391, 17.633], [-9.871, 4.217, 17.485], [-8.551, 6.383, 17.636], [-12.49, 4.187, 17.54], [-11.18, 6.366, 17.634], [-15.164, 4.188, 17.54], [-13.828, 6.358, 17.63], [-17.784, 4.218, 17.489], [-16.475, 6.366, 17.635], [-20.419, 4.23, 17.501], [-19.104, 6.383, 17.636], [-4.598, 5.671, 19.802], [-3.28, 3.495, 19.802], [-7.236, 5.671, 19.802], [-5.917, 3.495, 19.802], [-9.873, 5.671, 19.802], [-8.555, 3.495, 19.802], [-12.511, 5.671, 19.802], [-11.192, 3.495, 19.802], [-15.148, 5.671, 19.802], [-13.83, 3.495, 19.802], [-17.786, 5.671, 19.802], [-16.467, 3.495, 19.802], [-20.423, 5.671, 19.802], [-19.105, 3.495, 19.802], [-4.598, 7.121, 21.989], [-3.28, 4.945, 21.989], [-7.236, 7.121, 21.989], [-5.917, 4.945, 21.989], [-9.874, 7.121, 21.989], [-8.555, 4.945, 21.989], [-12.511, 7.121, 21.989], [-11.192, 4.945, 21.989], [-15.148, 7.121, 21.989], [-13.83, 4.945, 21.989], [-17.786, 7.121, 21.989], [-16.467, 4.945, 21.989], [-20.423, 7.121, 21.989], [-19.105, 4.945, 21.989]]}, "structure_relaxed_by_DFT": {"cell_angstrom": [[0.0, 4.352, 0.0], [-18.462, 0.0, 0.0], [0.0, 0.0, 27.489]], "elements": ["C", "C", "C", "C", "C", "C", "Si", "Si", "Si", "Si", "Si", "Si", "C", "C", "C", "C", "C", "C", "Si", "Si", "Si", "Si", "Si", "Si", "C", "C", "C", "C", "C", "C", "Si", "Si", "Si", "Si", "Si", "Si", "C", "C", "C", "C", "C", "C", "Si", "Si", "Si", "Si", "Si", "Si", "C", "C", "C", "C", "C", "C", "Si", "Si", "Si", "Si", "Si", "Si", "C", "C", "C", "C", "C", "C", "Si", "Si", "Si", "Si", "Si", "Si", "Rh", "Rh", "Rh", "Rh", "Rh", "Rh", "Rh", "Rh", "Rh", "Rh", "Rh", "Rh", "Rh", "Rh", "Rh", "Rh", "Rh", "Rh", "Rh", "Rh", "Rh", "Rh", "Rh", "Rh", "Rh", "Rh", "Rh", "Rh", "Rh", "Rh", "Rh", "Rh", "Rh", "Rh", "Rh", "Rh", "Rh", "Rh", "Rh", "Rh", "Rh", "Rh", "Rh", "Rh", "Rh", "Rh", "Rh", "Rh", "Rh", "Rh", "Rh", "Rh", "Rh", "Rh", "Rh", "Rh"], "positions_angstrom": [[-13.84, 3.303, 5.5], [-10.763, 3.303, 5.5], [-7.686, 3.303, 5.5], [-4.609, 3.303, 5.5], [-1.532, 3.303, 5.5], [-16.917, 3.303, 5.5], [-15.378, 4.153, 5.724], [-12.301, 4.153, 5.724], [-9.224, 4.153, 5.724], [-6.147, 4.153, 5.724], [-3.07, 4.153, 5.724], [-18.455, 4.153, 5.724], [-15.382, 1.123, 7.006], [-12.304, 1.123, 7.006], [-9.228, 1.123, 7.006], [-6.15, 1.123, 7.006], [-3.073, 1.123, 7.006], [-18.459, 1.123, 7.006], [-13.843, 2.186, 6.974], [-10.766, 2.186, 6.974], [-7.689, 2.186, 6.974], [-4.612, 2.186, 6.974], [-1.535, 2.186, 6.974], [-16.92, 2.186, 6.974], [-13.847, 3.264, 8.569], [-10.77, 3.264, 8.569], [-7.693, 3.264, 8.569], [-4.616, 3.264, 8.569], [-1.539, 3.264, 8.569], [-16.924, 3.264, 8.569], [-15.385, 0.0, 8.569], [-12.308, 0.0, 8.569], [-9.231, 0.0, 8.569], [-6.154, 0.0, 8.569], [-3.077, 0.0, 8.569], [0.0, 0.0, 8.569], [-15.381, 1.093, 10.126], [-12.311, 1.093, 10.128], [-9.23, 1.099, 10.092], [-6.152, 1.097, 10.078], [-3.077, 1.097, 10.077], [0.0, 1.098, 10.091], [-13.846, 2.186, 10.132], [-10.768, 2.181, 10.111], [-7.688, 2.174, 10.09], [-4.615, 2.172, 10.084], [-1.542, 2.174, 10.089], [-16.924, 2.18, 10.109], [-13.845, 3.275, 11.714], [-10.751, 3.292, 11.651], [-7.674, 3.282, 11.609], [-4.614, 3.277, 11.599], [-1.554, 3.281, 11.608], [-16.941, 3.291, 11.647], [-15.399, -0.001, 11.69], [-12.293, 0.001, 11.694], [-9.203, -0.008, 11.628], [-6.14, -0.016, 11.603], [-3.087, -0.016, 11.603], [-18.488, -0.009, 11.626], [-15.45, 1.134, 13.186], [-12.243, 1.136, 13.196], [-9.153, 1.124, 13.074], [-6.119, 1.113, 13.037], [-3.105, 1.112, 13.037], [-18.536, 1.122, 13.07], [-13.849, 2.156, 13.253], [-10.687, 2.181, 13.157], [-7.631, 2.165, 13.108], [-4.612, 2.161, 13.098], [-1.594, 2.164, 13.106], [-17.004, 2.179, 13.152], [-4.603, 7.081, 15.379], [-3.256, 4.893, 14.997], [-7.277, 7.075, 15.372], [-5.95, 4.893, 14.997], [-9.922, 7.061, 15.361], [-8.628, 4.885, 15.001], [-12.524, 7.054, 15.342], [-11.268, 4.857, 15.007], [-15.142, 7.055, 15.344], [-13.833, 4.855, 15.348], [-17.744, 7.061, 15.361], [-16.397, 4.859, 15.002], [-20.39, 7.076, 15.373], [-19.04, 4.886, 15.0], [-4.602, 4.255, 17.496], [-3.279, 6.417, 17.566], [-7.243, 4.253, 17.492], [-5.925, 6.416, 17.566], [-9.879, 4.244, 17.482], [-8.561, 6.412, 17.57], [-12.502, 4.219, 17.521], [-11.189, 6.396, 17.576], [-15.164, 4.22, 17.521], [-13.833, 6.393, 17.574], [-17.787, 4.245, 17.483], [-16.478, 6.396, 17.576], [-20.423, 4.253, 17.492], [-19.105, 6.412, 17.569], [-4.602, 5.705, 19.768], [-3.283, 3.529, 19.768], [-7.24, 5.705, 19.768], [-5.921, 3.529, 19.768], [-9.877, 5.705, 19.768], [-8.558, 3.529, 19.768], [-12.514, 5.705, 19.768], [-11.196, 3.529, 19.768], [-15.152, 5.705, 19.768], [-13.833, 3.529, 19.768], [-17.789, 5.705, 19.768], [-16.471, 3.529, 19.768], [-20.427, 5.705, 19.768], [-19.108, 3.529, 19.768], [-4.602, 7.155, 21.956], [-3.283, 4.979, 21.956], [-7.24, 7.155, 21.956], [-5.921, 4.979, 21.956], [-9.877, 7.155, 21.956], [-8.558, 4.979, 21.956], [-12.514, 7.155, 21.956], [-11.196, 4.979, 21.956], [-15.152, 7.155, 21.956], [-13.833, 4.979, 21.956], [-17.789, 7.155, 21.956], [-16.471, 4.979, 21.956], [-20.427, 7.155, 21.956], [-19.108, 4.979, 21.956]]}, "notes_on_the_results": {"warnings": ["By PET-MAD's energies of known phases, these two would react, by 0.41 eV an atom. This is their contact before any new phase has grown."]}, "run_times": ["search of a film's placings with PET-MAD (128 atoms): 132 s on 16 vCPUs (AMD EPYC).", "r²SCAN+rVV10 relaxation of a slab, 5 runs (56 to 128 atoms): 65 to 661 s each on 16 vCPUs (AMD EPYC, Intel Xeon).", "r²SCAN+rVV10 levels of a slab (128 atoms): 88 s on 16 vCPUs (AMD EPYC)."]}